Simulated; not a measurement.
{"fragment": "CCHCHCHCC", "formula": "C6H3", "face": "TiSi(210)", "about": "Part of a network of reactions for the thermal atomic layer deposition of TiSi on itself. The slab was cut from the crystal at rev-vdW-DF2's lattice (a = 6.520, b = 3.632, c = 4.994 Å), and is 8.2 Å thick, with its lowest 56% of atoms held and Si outermost. In rev-vdW-DF2 it had the lowest surface energy of 38 endings of 9 low-index faces that aren't polar, each in its smallest cell, at chemical potentials midway between those of the film's equilibria with its two neighbouring solids. In rev-vdW-DF2's tests of this slab with Cl, CO and an adatom, a finer k-mesh than the energies' moved an energy of adsorption by up to 0.005 eV (0.3%), a wider cell (where the site was the same) by 0.006 eV (0.4%), and more held layers by 0.03 eV (1.6%), where the percentages are of those energies' mean size.", "method": "Plane-wave PAW DFT. rev-vdW-DF2 made the structures and vibrations, from starts that learned potentials proposed, and r²SCAN+rVV10, optB88-vdW and RPBE are single points on those structures. optB88-vdW is close kin to rev-vdW-DF2, so their agreement shows little, and RPBE has no dispersion, so it binds large fragments too weakly. A star marks what is adsorbed. Each fragment is alone in its cell on a clean face, where a film that grows is crowded and rough. Energies are electronic, with no zero-point energy unless they say so. The slab is Ti32Si32, with its lowest 36 atoms held, in a cell of 0.97 nm² by 25 Å, with a dipole correction. Its k-mesh is 2×2 shifted for structures and 3×3 shifted for energies, which are extrapolated from a Gaussian smearing of 0.2 eV. Each energy had a search for lower electronic states. rev-vdW-DF2's also tested for a magnet, and the other methods have spin only where it found one. Free molecules and solids were relaxed in rev-vdW-DF2 too, in cells and meshes of their own, and each method has one cutoff for them and the slab. Atoms count as bonded within 1.22 times the sum of their covalent radii plus 0.1 Å, and hollows of different stacking aren't told apart. Wavenumbers are with the slab held still, so by the reduced mass the stretch of a bond to one of its atoms is too low, by up to about half where that atom is much the lighter.", "search": "The learned potential PET-MAD relaxed 112 starts, which were made by docking it at random sites. It then tried 96 changes to the lowest. Another learned potential relaxed 144 more starts. DFT relaxed 5 of the proposed structures.", "known_errors": ["Against 9 binding energies of H, O and small molecules on Ru, Rh and Ir, derived from measurements, the mean absolute error was 0.33 eV (29% of the mean size) in rev-vdW-DF2, 0.49 (43%) in r²SCAN+rVV10, 0.33 (29%) in optB88-vdW and 0.29 (25%) in RPBE. In rev-vdW-DF2, all of them were too strong. RPBE's error is mostly that of NH₃ and two alkanes, which it binds too weakly or not at all. In rev-vdW-DF2, 7 differences between them of over 0.2 eV (0.61 on average) were 25% off, and 100% had the right sign. So rev-vdW-DF2 missed our pass mark (0.2 eV and 25%, with differences under 50% off and 85% right in sign). Trends between faces are barely tested. No measured case had a halogen, a precursor or a large ligand, or was on Mo or a compound.", "A random 75 early fragments were searched again, about three times as hard and from another seed. In rev-vdW-DF2 that found a state over 0.1 eV lower (3% of a mean formation energy) in 6 of them, by at most 0.8 eV. The larger ones among them had had about 50 to 65 starts on PET-MAD, where later ones have 112."], "first_starts_that_became_something_else_on_PET-MAD": {"cyclo[CCCCHCHCH]*": 3, "cyclo[C(C)CCHCHCH]*": 2, "cyclo[CCCH(CHCHC)]*": 1, "CHCCHCHCC*": 1}, "formation_energy_eV": {"reaction": "6 CH4(g) → CCHCHCHCC* + 10.5 H2(g)", "rev-vdW-DF2": 7.34, "r²SCAN+rVV10": 8.4, "optB88-vdW": 7.33, "RPBE": 9.43, "range": "2.10 eV, 26% of their mean size (1.07 eV without RPBE)", "signs": "agree"}, "in_rev-vdW-DF2": {"bonded": "C to 1 Si and 2 Ti (×2); C to 2 Ti; C to 1 Ti (×3)", "bonds_to_the_slab_Å": {"C1–Ti(s)": [1.98, 2.15], "C1–Si(s)": [2.07], "C2–Ti(s)": [2.22, 2.37], "C3–Ti(s)": [2.45], "C5–Ti(s)": [2.46], "C7–Ti(s)": [2.38], "C9–Si(s)": [1.82], "C9–Ti(s)": [2.1, 2.23]}, "own_bonds_Å": {"C1–C2": 1.39, "C2–C3": 1.41, "C3–H4": 1.1, "C3–C5": 1.42, "C5–H6": 1.09, "C5–C7": 1.4, "C7–H8": 1.1, "C7–C9": 1.41}, "bader_charge_e": -3.05, "bader_charges_e": {"C1": -1.05, "C2": -0.49, "C3": -0.09, "H4": 0.04, "C5": -0.1, "H6": 0.04, "C7": -0.08, "H8": 0.03, "C9": -1.35}, "work_function_eV": {"clean": 4.59, "with_it": 4.41}, "d_band_centre_of_the_bonded_atoms_when_clean_eV": 1.05, "largest_move_of_a_slab_atom_Å": 0.31, "wavenumbers_cm-1": "154 205 242 273 327 368 375 432 471 494 542 600 797 826 879 929 945 1096 1224 1258 1323 1385 1442 1463 2999 3010 3060", "poses_and_their_eV_above_it_on_the_structures_mesh": [["C to 1 Si and 2 Ti (×2); C to 2 Ti; C to 1 Ti (×3)", 0.0], ["C to 1 Si and 2 Ti (×2); C to 1 Si and 1 Ti; C to 1 Ti (×2)", 0.22], ["C to 1 Si and 2 Ti (×2); C to 1 Si and 1 Ti; C to 1 Ti (×2)", 0.31], ["C to 1 Si and 2 Ti (×3); C to 1 Ti (×2)", 0.64]], "structure_Å": "C1 0.00 0.00 0.65; C2 0.85 -1.02 1.04; C3 0.50 -1.98 2.02; H4 -0.46 -1.78 2.52; C5 1.04 -3.25 2.33; H6 0.43 -3.85 3.02; C7 2.16 -3.89 1.79; H8 2.30 -4.94 2.09; C9 3.01 -3.36 0.80; Si(s) -0.80 -1.15 -0.88; Ti(s) 1.61 -0.01 -0.78; Ti(s) -1.16 1.27 -0.33; Ti(s) 0.99 -3.09 -0.12; Ti(s) 3.91 -4.40 -0.80; Si(s) 3.27 -1.68 0.15"}, "run_times": ["a search for a fragment's poses with the learned potential PET-MAD (73 atoms): 580 s on 16 vCPUs (AMD EPYC).", "relaxations with a learned potential, and not DFT (73 atoms): 21 s on one shared H100.", "rev-vdW-DF2 relaxation of a slab, 6 runs (64 to 73 atoms): 52 to 177 s each on 16 vCPUs (AMD EPYC, Intel Xeon).", "rev-vdW-DF2 single point on a slab, with a search for lower electronic states, 3 runs (64 to 73 atoms): 60 to 355 s each on 16 vCPUs (AMD EPYC, Intel Xeon).", "r²SCAN+rVV10 single point on a slab, with a search for lower electronic states, 2 runs (64 to 73 atoms): 236 to 346 s each on 16 vCPUs (Intel Xeon).", "optB88-vdW single point on a slab, with a search for lower electronic states, 2 runs (64 to 73 atoms): 34 to 72 s each on 16 vCPUs (AMD EPYC, Intel Xeon).", "RPBE single point on a slab, with a search for lower electronic states, 2 runs (64 to 73 atoms): 31 to 32 s each on 16 vCPUs (AMD EPYC, Intel Xeon).", "rev-vdW-DF2 force constants of an adsorbate by finite differences in the DFT code, 2 runs (73 atoms): 279 to 639 s each on 16 vCPUs (AMD EPYC, Intel Xeon)."]}